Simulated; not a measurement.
{"formula": "Au4GeBi2", "space_group": "P2_1/m", "property": "Bader charges", "method": {"name": "r²SCAN, with Bader's analysis of the density", "program": "our DFT code", "known_error": "In our tests on over 100 crystals, our DFT code's and VASP's mean charges of an element differed by 0.01 e in the median, and by about 0.3 e at most, in perchlorates, where our DFT code's match a calculation with all the electrons."}, "notes": ["Sites are numbered by element in the order of the structure's list, and are given only where an element's atoms differ by 0.05 e or more.", "A Bader charge is not an oxidation state: in a salt it's usually smaller, and in an alloy it also counts how the atoms share the space.", "Our own script averages the atoms' charges, and gives any maximum of the density on a bond between two like atoms of a non-metal or metalloid to those atoms.", "Electrons between the atoms, as in an electride, count as an atom's unless the density has a maximum there.", "The values leave out spin–orbit coupling."], "caution": "The crystal's structure or ground state is in some doubt; see the notes after the results.", "structure": {"cell": {"a": 7.147, "b": 6.674, "c": 6.88, "beta": 101.55}, "sites": [["Au", "2e", 0.0247, 0.25, 0.354], ["Au", "2e", 0.637, 0.25, 0.3841], ["Au", "4f", 0.2562, 0.5357, 0.9367], ["Ge", "2e", 0.3012, 0.25, 0.1751], ["Bi", "2e", 0.3688, 0.25, 0.6498], ["Bi", "2e", 0.8995, 0.25, 0.762]], "relaxed_in": "r²SCAN", "starting_structure": "a calculated one from the Alexandria database"}, "values": {"mean_charges_e": {"Au": -0.45, "Ge": 0.53, "Bi": 0.64}, "charges_of_unlike_sites_e": {"Au1": -0.44, "Au2": -0.5, "Au3": -0.43}, "mean_basin_volumes_Å3": {"Au": 23.4, "Ge": 16.9, "Bi": 25.2}}, "ground_state": {"method": "r²SCAN", "program": "our DFT code", "energy_above_hull_meV_per_atom": 66, "magnetic_order": "none"}, "notes_on_the_results": {"notes": ["The remaining notes are on the crystal's structure and ground state.", "The crystal's relaxation moved far from the starting structure."]}, "run_times": {"this_property": ["Our DFT code, r²SCAN single point with Bader charges (14 atoms, 280 k-points): 30 s on 16 vCPUs (Intel Xeon)."]}}